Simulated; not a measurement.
{"formula": "Pd4Sn", "space_group": "Fdd2", "property": "plasma frequency and Fermi velocity", "method": {"name": "r²SCAN", "program": "The DFT code and BoltzTraP2 26.3.1", "known_error": "In our tests on 28 metals, its plasma frequencies missed the measured ones by 13% in the median and were mostly too high, most of all in the magnets Fe and FeSn, at 1.7 and 2.6 times the measured."}, "notes": ["BoltzTraP2 interpolated the bands from 1632 irreducible k-points. The sums over the Fermi surface are at 300 K, without spin–orbit coupling. The plasma frequency is Drude's, unscreened. All electrons are taken to have one mean free path λ, which isn't calculated. Correlations that make electrons heavier are left out."], "values": {"plasma_frequency_eV": 4.63, "rms_fermi_velocity_1e5_m_per_s": 5.4, "resistivity_times_mean_free_path_1e-16_ohm_m2": 12.8, "lowest_plasma_frequency_eV": 4.49, "highest_plasma_frequency_eV": 4.8, "resistivity_times_mean_free_path_along_best_axis_1e-16_ohm_m2": 12.3, "resistivity_times_mean_free_path_along_worst_axis_1e-16_ohm_m2": 14.0}, "structure": {"cell": {"a": 9.635, "b": 13.622, "c": 4.88}, "sites": [["Pd", "16b", 0.0235, 0.1984, 0], ["Pd", "16b", 0.0305, 0.0989, 0.5138], ["Sn", "8a", 0, 0, 0.0339]], "relaxed_in": "r²SCAN", "starting_structure": "a calculated one from the Alexandria database"}, "ground_state": {"method": "r²SCAN", "program": "dft", "energy_above_hull_meV_per_atom": 57, "magnetic_order": "none"}, "notes_on_the_results": {"notes": ["The plasma frequency is 4.80 eV along c, 4.61 along a and 4.49 along b, with a root mean square of 4.63. On their own k-mesh, these sums have 0.45 states per eV and atom at the Fermi level.", "The resistivity times λ is 12.3 × 10⁻¹⁶ Ω m² along a, 12.3 along c and 14.0 along b, with a harmonic mean of 12.8."]}, "run_times": {"this_property": ["r²SCAN single point with band energies (10 atoms, 256 k-points, bands at 90 k-points): 35 s on 4 vCPUs (AMD EPYC).", "r²SCAN single point with band energies, 7 runs (10 atoms, 256 k-points): from 13 s (bands at 240 k-points) to 99 s (bands at 320 k-points) on 16 vCPUs, summing to 3.7 min.", "BoltzTraP2, band interpolation and Boltzmann transport, 4 runs (10 atoms, 8 bands): from 7 s (90 irreducible k-points) to 20 s (1,632 irreducible k-points) on 4 vCPUs (AMD EPYC), summing to 42 s.", "Together these used 65 vCPU-minutes."]}}